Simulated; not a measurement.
{"formula": "Tc(CO)3(OH)·H2O", "space_group": "I-4", "property": "refractive index and optical absorption", "method": {"name": "r²SCAN+rVV10 by independent particles, moved to HSE06's gap, without excitons, local fields, phonons or spin–orbit coupling", "program": "dft", "known_error": "In our tests on three crystals of molecules or rare-gas atoms the refractive index was 6 to 9% too high, partly because their relaxed cells are denser than the measured ones."}, "notes": ["The onsets rest on HSE06's gap, which is too narrow in such crystals, and leave out excitons, which lower a real edge and so take back much of that error, or reverse it. In our two tests, that gap lay 0.3 and 0.4 eV above the measured edge of absorption.", "Coordinates of k are in the reciprocal axes of the conventional cell.", "The remaining notes are on the crystal's structure and ground state.", "In a crystal of molecules, the gap in r²SCAN+rVV10 was typically 35 to 45% narrower than by G₀W₀ in our tests."], "values": {"refractive_index_at_long_wavelengths": 1.88, "electronic_permittivity": 3.52, "refractive_index_at_589_nm": 1.93, "refractive_index_at_589_nm_by_polarisation": {"across c": 1.93, "along c": 1.94}, "birefringence_at_long_wavelengths": 0.007, "birefringence_at_589_nm": 0.009, "abbe_number": 21, "onset_of_direct_absorption_at_1_per_μm_eV": 4.21, "onset_above_band_gap_eV": 0.01, "onset_of_direct_absorption_at_10_per_μm_eV": 4.35, "direct_absorption_at_589_nm_per_μm": 0, "efficiency_of_an_ideal_solar_cell_0.5_μm_thick_by_direct_absorption_percent": 0.0}, "structure": {"cell": {"a": 11.473, "c": 8.718}, "sites": [["Tc", "8g", 0.035, 0.1473, 0.1356], ["H", "8g", 0.0149, 0.2986, 0.6374], ["H", "8g", 0.0361, 0.1835, 0.8306], ["H", "8g", 0.0717, 0.3848, 0.7508], ["C", "8g", 0.0255, 0.165, 0.3497], ["C", "8g", 0.0388, 0.7061, 0.1198], ["C", "8g", 0.1783, 0.2264, 0.1415], ["O", "8g", 0.0067, 0.3293, 0.7403], ["O", "8g", 0.0274, 0.1114, 0.8894], ["O", "8g", 0.0154, 0.1804, 0.48], ["O", "8g", 0.0815, 0.6156, 0.1066], ["O", "8g", 0.2271, 0.7675, 0.3526]], "relaxed_in": "r²SCAN+rVV10", "starting_structure": "a measured one from the Crystallography Open Database"}, "ground_state": {"method": "r²SCAN+rVV10", "program": "dft", "energy_above_hull_meV_per_atom": 107, "magnetic_order": "none"}, "notes_on_the_results": {"notes": ["Every transition is moved up by 0.93 eV, which makes the least direct gap 4.20 eV, as in HSE06. That is also its band gap.", "The transition across r²SCAN+rVV10's least direct gap, at the zone-boundary point k = (0.5, 0.5, 0), is weak: its Kane energy 2|p|²/m is 0.25 eV, as a mean over polarisations (0.37 across c and 0.00 along c). That is summed over the 2 transitions within about 0.03 eV of the lowest. The first transition at that point whose mean Kane energy is 1 eV or more lies 1.68 eV higher.", "Some polarisation reaches 1 per μm at 4.21 eV, and at 4.30 eV all of them do, a spread of 0.10 eV. By axis, it is first reached at 4.21 eV across c and 4.30 eV along c.", "Up to 11 eV, the mean ε₂, smoothed by 0.1 eV, has peaks of 1.9 at 4.5 eV, 7.0 at 6.7 eV, 2.5 at 8.5 eV and 3.7 at 10.4 eV.", "The remaining notes are on the crystal's structure and ground state.", "Its volume ends 9% smaller than in the measured structure from which it began. The calculation leaves out thermal and zero-point expansion."]}, "run_times": {"this_property": ["HSE06 single point with band energies (48 atoms, 3×3×3 k-mesh, bands at 4 k-points): 47 s on 16 vCPUs (AMD EPYC).", "r²SCAN+rVV10 single point with independent-particle optics (48 atoms, 32 k-points, 16-point k-mesh for the optics, 270 bands, k·p interpolation between the k-points): 80 s on 16 vCPUs (Intel Xeon).", "r²SCAN+rVV10 single point with independent-particle optics (48 atoms, 32 k-points, 1 k-point for the optics, 91 empty bands): 68 s on 16 vCPUs (Intel Xeon).", "Together these used 52 vCPU-minutes."]}}